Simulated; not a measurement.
{"reaction": "Hf(OMe)4 + HF → HfF(OMe)3 + MeOH", "what": "Exchange of OMe in tetramethoxohafnium with HF, in the gas", "ligands": {"OMe": "methoxo"}, "about": "Each species is calculated as one uncharged molecule in vacuum, in its lowest form found, whatever its form in a real solid, liquid or vapour. Molecules are chosen to fill series, and some have never been made.", "series": ["Exchange of OMe in M(OMe)4 with HF, in the gas", "Exchange of X in HfX4 with HF, in the gas", "Exchange of OMe in Hf(OMe)4 with a co-reactant, in the gas"], "method": {"program": "The DFT code, in Gaussian basis sets, with all electrons and scalar relativity (X2C).", "structures": "Shapes, conformers and spins were searched with the learned potential OrbMol-v2. The lowest few of each spin were then relaxed in PBE0-D3(BJ), which also gave the harmonic vibrations. That used x2c-TZVPPall on C and H, and the energies' basis on other atoms.", "energies": "Single points on those structures, each with a search for lower electronic states, in x2c-TZVPPall (quadruple zeta from K on) with added diffuse functions, and with no counterpoise correction. Open shells are unrestricted, and so is a singlet where that lowers it. Each species has the spin that is lowest in ωB97M-V, which is the main method. ωB97M(2) is a double hybrid.", "CCSD(T)": "On restricted Hartree–Fock orbitals, in x2c-TZVPPall, plus MP2's change on going to x2c-QZVPPall with added diffuse functions. Hf to Hg instead have cc-pwCVTZ-PP and cc-pwCVQZ-PP, with core potentials. The valence is correlated, with any shells just under it, and the rest is frozen. It isn't extrapolated to a complete basis.", "thermal_terms": "An ideal gas at 1 bar, of rigid rotors with PBE0-D3(BJ)'s unscaled harmonic vibrations. The entropy of modes under about 100 cm⁻¹ is damped by Grimme's formula. Only one conformer counts, so entropies and free energies of floppy molecules are rough. All the methods share these terms, and the spin–orbit shift.", "charges_and_bond_orders": "Intrinsic charges and spin populations come from the DFT code's own form of intrinsic atomic orbitals, and bond orders are Wiberg–Mayer indices in similar orbitals.", "spin_orbit_coupling": "Its shift is that of self-consistent two-component PBE0, in a triple-zeta basis with spin–orbit core potentials on heavy atoms. A light degenerate radical has its first-order lowering instead, and a free F, Cl or Br atom has its hydride's shift plus that lowering (an atom's from the DFT code's built-in PBE atom)."}, "check_against_measurements": "This reaction counts as unchecked, as the check had too few cases like it. On 30 measured exchange enthalpies (nearly all the mean, per ligand, of replacing all of a centre's halides, methyls or hydrides with HF or water), ωB97M-V is off by a mean of 5 kJ/mol (11%), and passes the marks that were set beforehand.", "check_of_the_search": "Of 139 random reactions that were searched again, with 2.5 times the effort and other random starts, 0 of 263 species and 2 of 32 saddles came out over 4 kJ/mol lower. The largest fall in a barrier was 41 kJ/mol (13%). The reaction enthalpies moved by a mean of 0.1 kJ/mol (0.04%). That leaves out 1 whose repeat hadn't ended.", "products_less_reactants": {"enthalpy_at_298_K_kJ_per_mol": {"ωB97M-V": -48.5, "PBE0-D3(BJ)": -47.0, "r²SCAN-D4": -50.8, "ωB97M(2)": -45.5, "CCSD(T)": -44.3}, "agreement": "The 5 values agree on its sign. They span 7 kJ/mol, or 13% of ωB97M-V's.", "its_parts_kJ_per_mol": {"ωB97M-V electronic energy": -52.2, "spin–orbit shift": 0.0, "PBE0-D3(BJ) zero-point energy": 8.2, "heating to 298 K": -4.6}, "PBE0-D3(BJ)_entropy_at_298_K_J_per_mol_K": 24, "ωB97M-V_Gibbs_energy_at_1_bar_kJ_per_mol": {"298 K": -56, "500 K": -63, "700 K": -71}, "D3(BJ)_dispersion's_part_of_PBE0's_value_kJ_per_mol": 3.5}, "barrier": {"path": "One step, in the reactant's spin, in which one molecule of the co-reactant binds to the centre, and passes a hydrogen to the leaving ligand's donor atom. No other mechanism was searched, and one may be faster. Any complex of the two reactants isn't calculated here. Where a Lewis acid meets a base such as NH3 or H2O, the barrier from their complex can be higher by 100 kJ/mol or more.", "search": "It's the lowest found in 40 tries with the learned potential OrbMol-v2, refined in PBE0-D3(BJ). Only the potential's own saddle, which lies close by, was followed downhill to both sides.", "check_against_measurements": "This kind of step is unchecked, as the check had no such case. A check on 9 measured activation energies (of β-hydride elimination from alkyls of B, Al and Ga, and of the decay of SiH4, Si2H6 and GeH4) missed its marks, as only 5 gave a saddle in PBE0. With ωB97M-V added for such saddles, 9 of the same cases give one, and ωB97M-V is off by a mean of 10 kJ/mol (6.3%), and most on Si2H6, whose saddle lies under its products. Its changes between like molecules are 83% off, and too few are clear for a verdict.", "notes": ["The saddle lies below the separate reactants, which first bind to each other."], "from_the_separate_reactants_to_the_saddle_without_tunnelling": {"enthalpy_at_298_K_kJ_per_mol": {"ωB97M-V": -42.8, "PBE0-D3(BJ)": -42.7, "r²SCAN-D4": -52.0, "ωB97M(2)": -40.4, "CCSD(T)": -38.8}, "agreement": "The 5 values agree on its sign. They span 13 kJ/mol, or 31% of ωB97M-V's.", "its_parts_kJ_per_mol": {"ωB97M-V electronic energy": -40.7, "spin–orbit shift": 0.2, "PBE0-D3(BJ) zero-point energy": 3.8, "heating to 298 K": -6.1}, "PBE0-D3(BJ)_entropy_at_298_K_J_per_mol_K": -132, "ωB97M-V_Gibbs_energy_at_1_bar_kJ_per_mol": {"298 K": -4, "500 K": 23, "700 K": 50}, "D3(BJ)_dispersion's_part_of_PBE0's_value_kJ_per_mol": -6.4}, "saddle_in_PBE0-D3(BJ)": {"imaginary_wavenumber_cm⁻¹": 176, "breaking": [{"bond": "F–H", "length_Å": 1.071, "order": 0.43}, {"bond": "Hf–O", "length_Å": 2.072, "order": 0.58}], "forming": [{"bond": "O–H", "length_Å": 1.283, "order": 0.34}, {"bond": "Hf–F", "length_Å": 2.338, "order": 0.23}], "moving_hydrogen's_intrinsic_charge_e": 0.43, "centre's_intrinsic_charge_e": 1.61, "atoms_Å": "Hf 0.000 0.000 0.000; C -0.910 -0.805 3.074; O -1.027 -0.297 1.775; H -1.636 -1.607 3.239; H 0.093 -1.208 3.227; H -1.086 -0.018 3.812; C -1.051 -1.615 -2.651; O -0.499 -1.045 -1.515; H -0.616 -1.178 -3.556; H -0.865 -2.693 -2.670; H -2.134 -1.452 -2.679; C 2.875 -1.349 0.839; O 1.627 -0.799 0.604; H 3.088 -2.153 0.127; H 2.930 -1.767 1.850; H 3.660 -0.591 0.743; C 0.657 3.092 -0.880; O 0.490 1.786 -0.452; H 1.469 3.578 -0.328; H 0.903 3.124 -1.946; H -0.259 3.672 -0.724; F -2.225 0.694 0.181; H -1.985 0.266 1.133"}}, "rates": {"method": "Transition-state theory for this one path, with no tunnelling or recrossing, for a free precursor molecule in 100 Pa of the co-reactant. It's capped where the step or its reverse would outrun the collisions of hard spheres 5 Å across. Where the two bind by over about 90 kJ/mol, most of the precursor can be held as their complex, and reacts more slowly than this. It's the forward rate alone, in the high-pressure limit, so a small molecule at a reactor's pressure can be far slower, and a surface far faster. The rates aren't checked against measurements, and an error of 10 kJ/mol changes one 8-fold at 300 °C. The methods share their entropies, whose error can be tenfold too, and isn't in the spread.", "200 °C": "In every method it's at the cap that the reactants' meeting sets, 10^6.9 per s, so the energies don't limit it.", "300 °C": {"log10_of_the_rate_per_s": {"ωB97M-V": 6.9, "PBE0-D3(BJ)": 6.9, "r²SCAN-D4": 6.9, "ωB97M(2)": 6.8, "CCSD(T)": 6.7}, "spread_across_methods_in_powers_of_ten": 0.2, "at the cap that the reactants' meeting sets": ["ωB97M-V", "PBE0-D3(BJ)", "r²SCAN-D4"]}, "400 °C": {"log10_of_the_rate_per_s": {"ωB97M-V": 6.5, "PBE0-D3(BJ)": 6.5, "r²SCAN-D4": 6.9, "ωB97M(2)": 6.3, "CCSD(T)": 6.2}, "spread_across_methods_in_powers_of_ten": 0.7, "at the cap that the reactants' meeting sets": ["r²SCAN-D4"], "in_ωB97M-V": {"set_by": "the saddle", "ΔH_kJ_per_mol": -45, "log10_of_the_prefactor_of_exp(−ΔH/RT)_per_s": 3.0}}}, "species": [{"species": "Hf(OMe)4", "name": "tetramethoxohafnium", "formula": "C4H12HfO4", "spin": "singlet", "starts_relaxed": {"by the learned potential": 32, "by DFT, until clearly higher": 1}, "in_PBE0-D3(BJ)": {"bonds_to_the_centre": [{"ligand": "OMe", "count": 4, "distances_Å": {"Hf–O": 1.915}, "bond_order": 0.96, "relaxed_force_constant_N_per_m": 408, "ligand's_intrinsic_charge_e": -0.39}], "angles_degrees": {"O–Hf–O": [109, 110]}, "centre's_charge_e": {"intrinsic": 1.58, "Bader": 2.69}, "dipole_moment_D": 0.06, "highest_filled_level_eV": -7.51, "orbital_gap_eV": 7.24, "zero_point_energy_kJ_per_mol": 433.2, "entropy_at_298_K_J_per_mol_K": 530, "strongest_harmonic_infrared_bands_[cm⁻¹,km/mol]": [[210, 117], [489, 280], [1229, 2054], [3002, 508], [3067, 325]], "atoms_Å": "Hf 0.000 0.000 0.000; C -1.729 -0.359 2.786; O -1.004 -0.218 1.616; H -2.666 -0.895 2.602; H -1.158 -0.920 3.533; H -1.976 0.620 3.212; C -1.537 -1.519 -2.493; O -0.899 -0.893 -1.437; H -1.780 -0.801 -3.283; H -0.901 -2.298 -2.926; H -2.470 -1.989 -2.163; C 3.018 -1.276 0.395; O 1.749 -0.748 0.228; H 3.200 -2.086 -0.318; H 3.142 -1.680 1.406; H 3.783 -0.508 0.240; C 0.259 3.214 -0.699; O 0.148 1.866 -0.403; H 1.310 3.503 -0.807; H -0.257 3.451 -1.635; H -0.182 3.825 0.096"}}, {"species": "HF", "name": "hydrogen fluoride", "formula": "HF", "smiles": "F", "spin": "singlet"}, {"species": "HfF(OMe)3", "name": "fluorotrimethoxohafnium", "formula": "C3H9FHfO3", "spin": "singlet", "starts_relaxed": {"by the learned potential": 32, "by DFT, until clearly higher": 1}, "in_PBE0-D3(BJ)": {"bonds_to_the_centre": [{"ligand": "F", "count": 1, "distances_Å": {"Hf–F": 1.92}, "bond_order": 0.76, "relaxed_force_constant_N_per_m": 374, "ligand's_intrinsic_charge_e": -0.54}, {"ligand": "OMe", "count": 3, "distances_Å": {"Hf–O": 1.906}, "bond_order": 0.99, "relaxed_force_constant_N_per_m": 424, "ligand's_intrinsic_charge_e": -0.38}], "angles_degrees": {"F–Hf–O": [109], "O–Hf–O": [110]}, "centre's_charge_e": {"intrinsic": 1.67, "Bader": 2.71}, "dipole_moment_D": 2.79, "highest_filled_level_eV": -7.86, "orbital_gap_eV": 7.48, "zero_point_energy_kJ_per_mol": 331.1, "entropy_at_298_K_J_per_mol_K": 489, "strongest_harmonic_infrared_bands_[cm⁻¹,km/mol]": [[499, 193], [617, 136], [1225, 1362], [3012, 320], [3080, 210]], "atoms_Å": "Hf 0.000 0.000 0.000; F 0.535 -1.157 -1.435; C 2.622 0.994 1.723; O 1.552 0.545 0.963; H 3.558 0.558 1.361; H 2.498 0.712 2.773; H 2.707 2.083 1.668; C -1.535 2.658 -1.186; O -0.881 1.520 -0.739; H -0.971 3.558 -0.922; H -2.531 2.734 -0.738; H -1.649 2.632 -2.274; C -2.054 -1.574 2.033; O -1.186 -0.956 1.145; H -1.605 -1.645 3.029; H -2.293 -2.587 1.693; H -2.989 -1.011 2.117"}}, {"species": "MeOH", "name": "methanol", "formula": "CH4O", "smiles": "CO", "spin": "singlet"}], "run_times": ["search over shapes, conformers and spins, with the learned potential OrbMol-v2, 4 runs (2 to 21 atoms): 10 to 111 s each on 4 vCPUs (AMD EPYC).", "PBE0-D3(BJ) relaxations and vibrations, in the DFT code, 2 runs (17 to 21 atoms): 173 to 184 s each on 8 vCPUs (AMD EPYC).", "single points in four functionals, with PBE0's charges and bond orders, in the DFT code, 2 runs (17 to 21 atoms): 87 to 114 s each on 8 vCPUs (AMD EPYC).", "PBE0-D3(BJ) relaxations and vibrations, in the DFT code, 2 runs (2 to 6 atoms): 4 to 16 s each on 4 vCPUs (AMD EPYC).", "single points in four functionals, with PBE0's charges and bond orders, in the DFT code, 2 runs (2 to 6 atoms): 9 to 20 s each on 4 vCPUs (AMD EPYC).", "PBE0 single points without and with spin–orbit coupling, in the DFT code, 3 runs (17 to 23 atoms): 7 to 12 s each on 8 vCPUs (AMD EPYC).", "CCSD(T) in a triple-zeta basis, and MP2 in a quadruple-zeta one, in the DFT code, 2 runs (17 to 21 atoms): 241 to 528 s each on 32 vCPUs (AMD EPYC).", "PBE0 single points without and with spin–orbit coupling, in the DFT code, 2 runs (2 to 6 atoms): 3 to 7 s each on 4 vCPUs (AMD EPYC).", "CCSD(T) in a triple-zeta basis, and MP2 in a quadruple-zeta one, in the DFT code, 2 runs (2 to 6 atoms): 3 to 5 s each on 4 vCPUs (AMD EPYC).", "search for the saddle point, with the learned potential OrbMol-v2 (23 atoms): 735 s on 4 vCPUs (AMD EPYC).", "PBE0-D3(BJ) saddle search and vibrations, in the DFT code (23 atoms): 115 s on 16 vCPUs (AMD EPYC).", "single points in four functionals, with PBE0's charges and bond orders, in the DFT code (23 atoms): 82 s on 16 vCPUs (AMD EPYC).", "CCSD(T) in a triple-zeta basis, and MP2 in a quadruple-zeta one, in the DFT code (23 atoms): 38 s on one H200."]}